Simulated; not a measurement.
{"formula": "Sr2Ca2Zn", "space_group": "I4/mmm", "property": "electric field gradients and quadrupole couplings", "method": {"name": "r²SCAN", "program": "dft", "known_error": "In our tests on 74 crystals, none a known magnet or with a U, 83 quadrupole couplings lay typically 10% from the measured ones, but small ones can be far off, and in four salts with nearly degenerate d orbitals Fe's Mössbauer splittings were mostly 1.6 to 3 times too large."}, "notes": ["The gradients are those of the magnetic state, whose order, uneven filling of the orbitals or slight distortion can give a site a gradient or an asymmetry that the structure's symmetry forbids."], "caution": "Some of these results are doubtful; see the notes after them.", "values": {"sites": null}, "structure": {"cell": {"a": 3.954, "c": 25.477}, "sites": [["Sr", "4e", 0, 0, 0.4268], ["Ca", "4e", 0, 0, 0.1951], ["Zn", "2a", 0, 0, 0]], "relaxed_in": "r²SCAN", "starting_structure": "a calculated one from the Alexandria database"}, "ground_state": {"method": "r²SCAN", "program": "dft", "energy_above_hull_meV_per_atom": 39, "magnetic_order": "ferromagnetic", "kind_of_order_is_decided_in_this_method": false}, "notes_on_the_results": {"notes": ["The gradients are for atoms at rest. Vzz is the tensor's principal value of largest size, in 10²¹ V/m², and η its asymmetry. C_Q is the size of eQVzz/h, for ⁶⁷Zn, which has spin 5/2 and Q = +122 mb (Stone, IAEA, INDC(NDS)-0833, 2021). None is given as a value, since a gradient at Zn didn't settle.", "The gradient at Zn didn't settle, since its Vzz of about +0.48 changes by 0.16 on a coarser mesh of k-points.", "Vzz at other sites: Sr +0.10, Ca −0.21.", "At another element's site that isn't called unsure, a coarser mesh of k-points may change the gradient by up to a quarter, or by 0.04 × 10²¹ V/m² where it is small.", "The remaining notes are on the crystal's structure and ground state.", "The magnetic order is undecided, since a rougher run with opposed spins, which are slight within the atomic spheres, ended near or below parallel spins and wasn't followed up. DFT often gives a metal weak moments that the real one lacks, so this one's may not be real."]}, "run_times": {"this_property": ["r²SCAN single point with electric field gradients, 2 runs (5 atoms, spin-polarised): 40 s (1,024 k-points) and 41 s (2,048 k-points) on 16 vCPUs (AMD EPYC)."]}}